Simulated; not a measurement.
{"step": "AlBrI2* → AlI2* + Br*", "face": "D0₂₃-ZrAl₃(110)", "about": "Part of a network of reactions for the thermal atomic layer deposition of ZrAl3 on itself. The slab was cut from the crystal at rev-vdW-DF2's lattice (a = 4.007, c = 17.296 Å), and is 8.6 Å thick, with its lowest 57% of atoms held and Al outermost. In rev-vdW-DF2 it had the lowest surface energy of 26 endings of 5 low-index faces that aren't polar, each in its smallest cell, at chemical potentials midway between those of the film's equilibria with its two neighbouring solids. In rev-vdW-DF2's tests of this slab with Cl, CO and an adatom, a finer k-mesh than the energies' moved an energy of adsorption by up to 0.03 eV (1.9%), a wider cell (where the site was the same) by 0.01 eV (0.7%), and more held layers by 0.05 eV (3.6%), where the percentages are of those energies' mean size. The film is taken to be this form of the crystal, though it may grow in another, or be amorphous.", "method": "Plane-wave PAW DFT in our DFT code. rev-vdW-DF2 made the structures and vibrations, from starts that learned potentials proposed, and r²SCAN+rVV10, optB88-vdW and RPBE are single points on those structures. optB88-vdW is close kin to rev-vdW-DF2, so their agreement shows little, and RPBE has no dispersion, so it binds large fragments too weakly. A star marks what is adsorbed. Each fragment is alone in its cell on a clean face, where a film that grows is crowded and rough. Energies are electronic, with no zero-point energy unless they say so. The slab is Al66Zr18, with its lowest 48 atoms held, in a cell of 1.47 nm² by 25 Å, with a dipole correction. Its k-mesh is 2×2 shifted for structures and 3×3 shifted for energies, which are extrapolated from a Gaussian smearing of 0.2 eV. Each energy had a search for lower electronic states. rev-vdW-DF2's also tested for a magnet, and the other methods have spin only where it found one. Wavenumbers are with the slab held still, so by the reduced mass the stretch of a bond to one of its atoms is too low, by up to about half where that atom is much the lighter. Reactants and products are each at their lowest found, and apart, from runs that aren't among those timed here. Free molecules and solids were relaxed in rev-vdW-DF2 too, in cells and meshes of their own, and each method has one cutoff for them and the slab. Atoms count as bonded within 1.22 times the sum of their covalent radii plus 0.1 Å, and hollows of different stacking aren't told apart.", "search": "The learned potential PET-MAD began 18 scans and 40 guesses with the bonds half made, and refined the lowest, which it also tried at 24 other places. Another learned potential climbed from 32 copies of the lowest tops. DFT tried 2 of the lowest paths, and a lower one may exist. Moves between sites and conformers are taken to be faster than the step. One calculator jumped between all these structures, which is the likely cause of any warning on its trajectory's energy.", "known_errors": ["Against 15 barriers of small molecules on Ru, Rh, Ir and NiAl, derived from measurements (three are those of functionals that match molecular beams, one of them RPBE), the mean absolute error was 0.41 eV (46% of the mean size) in rev-vdW-DF2, 0.50 (55%) in r²SCAN+rVV10, 0.35 (39%) in optB88-vdW and 0.16 (18%) in RPBE. On average rev-vdW-DF2 put the 7 from the gas 0.56 eV (77%) too low, the 5 splittings on the surface 0.29 eV (31%) too low and the 3 recombinations 0.28 eV (22%) too high. In rev-vdW-DF2, 29 differences between them of over 0.2 eV (0.87 on average) were 58% off, and 86% had the right sign. So rev-vdW-DF2 missed our pass mark (0.2 eV and 25%, with differences under 50% off and 85% right in sign). RPBE met it. Trends between faces are barely tested. No measured case had a halogen, a precursor or a large ligand, or was on Mo or a silicide.", "In all 26 whole reactions that were checked against tabulated enthalpies (of metal halides, carbonyls and RuO₄), all four methods put the way from the gaseous precursor to the film too far uphill, by a mean 1.6 to 1.9 eV a molecule (47% to 57% of the mean size). Their spread doesn't show this error, and how it's shared among the steps is unknown.", "A random 162 steps were searched again on PET-MAD alone, about three times as hard and from another seed. In rev-vdW-DF2 its top was over 0.1 eV lower (about 14% of a typical barrier) in 24, and that much higher in 11. Only 10 of the lower ones were converged saddles that lead to the products, and those were at most 0.5 eV lower.", "As a test of the program alone, VASP made r²SCAN+rVV10 single points on the same structures for 1099 steps of smaller fragments without spin. Its barriers differed from our DFT code's by a mean 0.004 eV (0.6% of their mean size), and by at most 0.03."], "outcome": "The top is a saddle that was converged on DFT's forces, with a negative curvature along its mode. DFT relaxations from its two sides gave the structures before and after it. Those could stop at 0.05 eV/Å, so either may be a shelf and no true minimum.", "top_above_the_reactants_eV": {"rev-vdW-DF2": 0.02, "r²SCAN+rVV10": 0.04, "optB88-vdW": 0.02, "RPBE": 0.02, "range": "0.02 eV, of values near zero (0.02 eV without RPBE)"}, "top_above_the_free_molecule_eV": {"rev-vdW-DF2": -2.55, "r²SCAN+rVV10": -2.62, "optB88-vdW": -2.5, "RPBE": -1.54, "range": "1.08 eV, 47% of their mean size (0.12 eV without RPBE)", "signs": "agree"}, "reaction_energy_eV": {"rev-vdW-DF2": -0.13, "r²SCAN+rVV10": -0.12, "optB88-vdW": -0.12, "RPBE": -0.23, "range": "0.11 eV, 73% of their mean size (0.01 eV without RPBE)", "signs": "agree"}, "rates": {"about": "By transition-state theory, at kT/h over the highest in free energy of the top and the two sides, with no tunnelling, diffusion or count of equivalent paths. Where two fragments meet, a constant is per site, and is to be multiplied by both coverages. The adsorbate's atoms vibrate harmonically on a rigid slab, with imaginary modes and those under 50 cm⁻¹ raised to that, which understates the entropy of what is loosely bound.", "°C": [200, 300, 400], "forward": {"rev-vdW-DF2_zero_point_change_to_the_top_eV": -0.01, "rev-vdW-DF2_prefactor_over_the_top_at_300_°C_per_s": "2.6e+12", "log10_rate_constant_per_s": {"rev-vdW-DF2": [12.2, 12.3, 12.3], "r²SCAN+rVV10": [12.0, 12.1, 12.1], "optB88-vdW": [12.2, 12.3, 12.3], "RPBE": [12.3, 12.3, 12.3], "range": [0.3, 0.2, 0.2], "range_without_RPBE": [0.2, 0.2, 0.2]}}, "backward": {"rev-vdW-DF2_zero_point_change_to_the_top_eV": 0.0, "rev-vdW-DF2_prefactor_over_the_top_at_300_°C_per_s": "1.6e+12", "log10_rate_constant_per_s": {"rev-vdW-DF2": [10.6, 10.9, 11.1], "r²SCAN+rVV10": [10.5, 10.8, 11.0], "optB88-vdW": [10.7, 11.0, 11.2], "RPBE": [9.6, 10.1, 10.4], "range": [1.1, 0.9, 0.8], "range_without_RPBE": [0.2, 0.2, 0.2]}}, "from_the_gas": {"about": "Of an ideal gas that is trapped at every collision, and then either leaves or takes this step, on 15 sites a nm².", "collisions_per_site_and_s_at_10_Pa": [4300.0, 3900.0, 3600.0], "log10_chance_per_collision": {"rev-vdW-DF2": [0.0, 0.0, 0.0], "r²SCAN+rVV10": [0.0, 0.0, 0.0], "optB88-vdW": [0.0, 0.0, 0.0], "RPBE": [0.0, 0.0, 0.0], "range": [0.0, 0.0, 0.0], "range_without_RPBE": [0.0, 0.0, 0.0]}}}, "in_rev-vdW-DF2": {"apart": {"AlBrI2*": "Al to 4 Al and 1 Zr; Br to 1 Al; I to 1 Al (×2)", "AlI2*": "Al to 4 Al and 1 Zr; I to 1 Al (×2)", "Br*": "Br to 2 Al"}, "along_the_path": {"before": {"eV_against_the_top_on_the_structures_mesh": -0.02, "parting_Al1–Br2_Å": 2.61, "bonded": "Al to 4 Al and 1 Zr; Br to 1 Al; I to 1 Al (×2)"}, "top": {"eV_against_the_top_on_the_structures_mesh": 0.0, "parting_Al1–Br2_Å": 2.96, "bonded": "Al to 4 Al and 1 Zr; Br to 1 Al; I to 1 Al (×2)"}, "after": {"eV_against_the_top_on_the_structures_mesh": -0.17, "parting_Al1–Br2_Å": 3.85, "bonded": "Al to 4 Al and 1 Zr; Br to 2 Al; I to 1 Al (×2)"}}, "at_the_top": {"bonds_to_the_slab_Å": {"Al1–Zr(s)": [2.74], "Al1–Al(s)": [2.86, 2.96, 2.98, 3.1], "Br2–Al(s)": [2.46], "I3–Al(s)": [2.9], "I4–Al(s)": [2.96]}, "own_bonds_Å": {"Al1–Br2": 2.96, "Al1–I3": 2.7, "Al1–I4": 2.65}, "bader_charge_e": -1.32, "bader_charges_e": {"Al1": 0.84, "Br2": -0.77, "I3": -0.7, "I4": -0.7}, "work_function_eV": {"clean": 4.21, "with_it": 4.47}, "d_band_centre_of_the_bonded_atoms_when_clean_eV": 1.24, "largest_move_of_a_slab_atom_Å": 0.11, "wavenumbers_cm-1": "44i 25 35 39 57 62 73 95 116 157 262 309", "structure_Å": "Al1 0.00 0.00 1.28; Br2 -0.12 -2.76 2.34; I3 2.20 0.34 2.80; I4 -2.10 0.74 2.71; Zr(s) 0.14 0.01 -1.46; Al(s) 2.66 -0.45 0.05; Al(s) 0.69 -2.48 0.03; Al(s) -2.52 0.56 -0.22; Al(s) -0.44 2.62 -0.32"}}, "notes": ["No barrier was sought between the gas and its adsorbed state."], "run_times": ["a search for a fragment's poses with the learned potential PET-MAD (88 atoms): 385 s on 16 vCPUs (AMD EPYC).", "a search for a step's saddles with the learned potential PET-MAD (88 atoms): 383 s on 16 vCPUs (AMD EPYC).", "rev-vdW-DF2 search for a saddle and its ends in our DFT code, with the learned potential PET-MAD choosing the steps (88 atoms): 352 s on 16 vCPUs (AMD EPYC).", "rev-vdW-DF2 relaxation of a slab in our DFT code (84 atoms): 34 s on 16 vCPUs (Intel Xeon).", "rev-vdW-DF2 single point on a slab in our DFT code, with a search for lower electronic states, 3 runs (84 to 88 atoms): 63 to 424 s each on 16 vCPUs (AMD EPYC, Intel Xeon).", "r²SCAN+rVV10 single point on a slab in our DFT code, with a search for lower electronic states, 2 runs (84 to 88 atoms): 99 to 174 s each on 16 vCPUs (AMD EPYC, Intel Xeon).", "optB88-vdW single point on a slab in our DFT code, with a search for lower electronic states, 2 runs (84 to 88 atoms): 39 to 56 s each on 16 vCPUs (AMD EPYC).", "RPBE single point on a slab in our DFT code, with a search for lower electronic states, 2 runs (84 to 88 atoms): 31 to 32 s each on 16 vCPUs (AMD EPYC).", "searches for saddles and their ends with a learned potential, and not DFT (88 atoms): 22 s on one shared H100.", "rev-vdW-DF2 force constants of an adsorbate by finite differences in our DFT code (88 atoms): 276 s on 16 vCPUs (AMD EPYC)."]}